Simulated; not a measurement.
{"formula": "Hf3Ni3Sb4", "space_group": "I-43d", "property": "band gap", "method": {"name": "HSE06, without phonons or spin–orbit coupling, but for the values that name the coupling", "program": "dft", "known_error": "In our tests on eight compounds of Cr, Fe, Co or Ni without moments, HSE06's gap was always wider than the measured one, by 0.5 to 2.3 eV, about as much as it lay above plain r²SCAN's."}, "notes": ["HSE06's band edges were sought on its k-mesh, at points where the ground state's bands lie at or near their edges, and where its own levels pointed to a narrower gap. So a place that symmetry doesn't fix is usually taken from those bands, and is only rough.", "The change that spin–orbit coupling makes to the gap is from HSE06 made self-consistent with it.", "Coordinates of k are in the reciprocal axes of the conventional cell."], "structure": {"cell": {"a": 9.045}, "sites": [["Hf", "12a", 0.375, 0, 0.25], ["Ni", "12b", 0.875, 0, 0.25], ["Sb", "16c", 0.0818, 0.0818, 0.0818]], "relaxed_in": "r²SCAN", "starting_structure": "a calculated one from the Materials Project"}, "values": {"band_gap_eV": 0.77, "gap_type": "indirect", "valence_top_at": "near k = (0.33, 0.14, 0.1)", "conduction_bottom_at": "Γ", "least_direct_gap_eV": 0.99, "least_direct_gap_at": "near k = (0.18, 0.01, 0)", "band_gap_with_spin_orbit_eV": 0.71, "least_direct_gap_with_spin_orbit_eV": 0.93}, "ground_state": {"method": "r²SCAN", "program": "dft", "energy_above_hull_meV_per_atom": 47, "band_gap_eV": 0.66, "band_gap_with_spin_orbit_eV": 0.6, "magnetic_order": "none"}, "notes_on_the_results": {"notes": ["At their nearest, the two edges' k-points lie 0.26 Å⁻¹ apart."]}, "run_times": {"this_property": ["HSE06 single point with band energies (20 atoms, 4×4×4 k-mesh, bands at 2 k-points): 2.1 min on 32 vCPUs (Intel Xeon).", "HSE06 single point with band energies (20 atoms, 3×3×3 k-mesh, bands at 2 k-points): 54 s on 16 vCPUs (AMD EPYC 9R45).", "HSE06+SOC single point with band energies (20 atoms, 3×3×3 k-mesh, bands at 2 k-points): 5.5 min on 32 vCPUs (AMD EPYC).", "Together these used 4.3 vCPU-hours."]}}